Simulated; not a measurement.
{"formula": "Ca2VF8", "space_group": "C2/m", "property": "band gap and magnetic moments under pressure", "method": {"name": "r²SCAN+U (U = 1 eV on V), from cells of slightly less and more volume with the shape and atoms relaxed, at 0 K", "program": "dft", "known_error": "In our tests of r²SCAN on nine mostly stiff crystals without moments, the gap's dE/d ln V was on average 1.0 eV from the measured one and its dE/dP 7 meV per GPa, though a soft crystal's error per GPa can be many times that, and those tests say nothing of a magnet's slopes."}, "notes": ["The remaining notes are on the crystal's structure and ground state.", "In our tests on five chlorides and bromides, the gap in r²SCAN with a U was up to 1.5 eV too narrow. We have tested no fluoride, whose gap may be several eV too narrow.", "r²SCAN+U can choose the wrong magnetic order, or give one to a crystal that really has none.", "A U can give moments to a compound with one d electron that really has none, as it does the metal SrVO₃, and VO₂, whose ions really pair."], "caution": "Some of these results are doubtful; see the notes after them.", "structure": {"cell": {"a": 9.479, "b": 7.186, "c": 4.497, "beta": 109.93}, "sites": [["Ca", "4i", 0.3414, 0, 0.6389], ["V", "2a", 0, 0, 0], ["F", "4i", 0.1178, 0, 0.7677], ["F", "4i", 0.4075, 0, 0.1899], ["F", "8j", 0.1288, 0.1796, 0.2631]], "relaxed_in": "r²SCAN+U (U = 1 eV on V)", "starting_structure": "a guess, made by putting other elements into another crystal's structure, and relaxing or resizing it with learned potentials"}, "values": {"gap_slope_with_pressure_meV_per_GPa": -6.1, "gap_slope_with_log_volume_eV": 0.46, "least_direct_gap_slope_with_log_volume_eV": 0.44, "log_moment_slope_with_log_volume": 0.08, "hydrostatic_bulk_modulus_GPa": 74.8}, "ground_state": {"method": "r²SCAN+U", "program": "dft", "energy_above_hull_meV_per_atom": 0, "band_gap_eV": 1.73, "magnetic_order": "ferromagnetic", "kind_of_order_is_decided_in_this_method": false}, "notes_on_the_results": {"notes": ["With 2% less and more volume (steps of 0.02 in ln V), and the shape and atoms relaxed, in the same magnetic order, the pressure changes by +1.58 and −1.41 GPa, which is a bulk modulus of 74.8 GPa. Each 1% of volume changes a by 0.35%, b by 0.39% and c by 0.30%, and the angles too.", "The r²SCAN+U gap changes by −9 meV when squeezed and by +9 meV when stretched, so dE/d ln V is 0.46 eV and dE/dP is −6.1 meV per GPa.", "The least direct gap changes by −9 meV when squeezed and by +9 meV when stretched, so its dE/d ln V is 0.44 eV and its dE/dP is −5.9 meV per GPa.", "The integral of the spin density's size, which is 0.11 μB per atom, changes by −0.17% when squeezed and by +0.16% when stretched, so d ln m/d ln V is 0.08. The net moment doesn't change.", "A slope of under 1 eV in the volume is within the method's error, so even its sign is unsure.", "The remaining notes are on the crystal's structure and ground state.", "The magnetic order is undecided, since the lowest states are too close to rank with confidence."]}, "run_times": {"this_property": ["r²SCAN+U relaxation in a fixed cell, 7 runs (11 atoms, 288 k-points, spin-polarised): from 16 s (1 step) to 43 s (5 steps) on 16 vCPUs (AMD EPYC), summing to 3.2 min.", "r²SCAN+U single point with band energies, 3 runs (11 atoms, 288 k-points, bands at 82 k-points, spin-polarised): 17 to 18 s each on 16 vCPUs (AMD EPYC), summing to 52 s.", "Together these used 65 vCPU-minutes."]}}